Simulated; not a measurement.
{"formula": "Pd6Zn2Bi", "space_group": "C2/m", "property": "plasma frequency and Fermi velocity", "method": {"name": "r²SCAN", "program": "The DFT code and BoltzTraP2 26.3.1", "known_error": "In our tests on 28 metals, its plasma frequencies missed the measured ones by 13% in the median and were mostly too high, most of all in the magnets Fe and FeSn, at 1.7 and 2.6 times the measured."}, "notes": ["BoltzTraP2 interpolated the bands from 2984 irreducible k-points. The sums over the Fermi surface are at 300 K, without spin–orbit coupling. The plasma frequency is Drude's, unscreened. All electrons are taken to have one mean free path λ, which isn't calculated. Correlations that make electrons heavier are left out."], "structure": {"cell": {"a": 8.808, "b": 3.764, "c": 8.921, "beta": 101.73}, "sites": [["Pd", "4i", 0.0199, 0, 0.3192], ["Pd", "4i", 0.315, 0, 0.1264], ["Pd", "4i", 0.3464, 0, 0.4495], ["Zn", "4i", 0.2902, 0, 0.7218], ["Bi", "2a", 0, 0, 0]], "relaxed_in": "r²SCAN", "starting_structure": "a calculated one from the Alexandria database"}, "values": {"plasma_frequency_eV": 4.23, "rms_fermi_velocity_1e5_m_per_s": 4.53, "resistivity_times_mean_free_path_1e-16_ohm_m2": 13.4, "lowest_plasma_frequency_eV": 3.6, "highest_plasma_frequency_eV": 4.86, "resistivity_times_mean_free_path_along_best_axis_1e-16_ohm_m2": 10.9, "resistivity_times_mean_free_path_along_worst_axis_1e-16_ohm_m2": 17.3}, "ground_state": {"method": "r²SCAN", "program": "dft", "energy_above_hull_meV_per_atom": 94, "magnetic_order": "none"}, "notes_on_the_results": {"notes": ["The plasma frequency is 4.86 eV at 8° from a, 4.14 at 8° from the normal to the ab plane and 3.60 along b, with a root mean square of 4.23. On their own k-mesh, these sums have 0.54 states per eV and atom at the Fermi level.", "The resistivity times λ is 10.9 × 10⁻¹⁶ Ω m² at 5° from a, 13.6 at 5° from the normal to the ab plane and 17.3 along b, with a harmonic mean of 13.4."]}, "run_times": {"this_property": ["r²SCAN single point with band energies, 9 runs (9 atoms, 384 k-points): from 10 s (bands at 390 k-points) to 41 s (bands at 995 k-points) on 16 vCPUs, summing to 4.5 min.", "BoltzTraP2, band interpolation and Boltzmann transport, 4 runs (9 atoms, 5 bands): from 6 s (163 irreducible k-points) to 51 s (2,984 irreducible k-points) on 4 vCPUs (AMD EPYC), summing to 72 s.", "Together these used 76 vCPU-minutes."]}}